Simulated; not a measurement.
{"reaction": "GeCl3(NiPr2) → GeCl3 + NiPr2", "what": "Loss of NiPr2 from trichloro(diisopropylamino)germane as a radical, in the gas", "ligands": {"NiPr2": "diisopropylamido"}, "about": "Each species is calculated as one uncharged molecule in vacuum, in its lowest form found, whatever its form in a real solid, liquid or vapour. Molecules are chosen to fill series, and some have never been made.", "series": ["Loss of NiPr2 from MCl3(NiPr2) as a radical, in the gas", "Loss of X from GeCl3X as a radical, in the gas", "Loss of NiPr2 from Ge(NiPr2)Z3 as a radical, in the gas"], "method": {"program": "The DFT code, in Gaussian basis sets, with all electrons and scalar relativity (X2C).", "structures": "Shapes, conformers and spins were searched with the learned potential OrbMol-v2. The lowest few of each spin were then relaxed in PBE0-D3(BJ), which also gave the harmonic vibrations. That used x2c-TZVPPall on C and H, and the energies' basis on other atoms.", "energies": "Single points on those structures, each with a search for lower electronic states, in x2c-TZVPPall (quadruple zeta from K on) with added diffuse functions, and with no counterpoise correction. Open shells are unrestricted, and so is a singlet where that lowers it. Each species has the spin that is lowest in ωB97M-V, which is the main method. ωB97M(2) is a double hybrid.", "CCSD(T)": "On restricted Hartree–Fock orbitals, in x2c-TZVPPall, plus MP2's change on going to x2c-QZVPPall with added diffuse functions. Hf to Hg instead have cc-pwCVTZ-PP and cc-pwCVQZ-PP, with core potentials. The valence is correlated, with any shells just under it, and the rest is frozen. It isn't extrapolated to a complete basis.", "thermal_terms": "An ideal gas at 1 bar, of rigid rotors with PBE0-D3(BJ)'s unscaled harmonic vibrations. The entropy of modes under about 100 cm⁻¹ is damped by Grimme's formula. Only one conformer counts, so entropies and free energies of floppy molecules are rough. All the methods share these terms, and the spin–orbit shift.", "charges_and_bond_orders": "Intrinsic charges and spin populations come from the DFT code's own form of intrinsic atomic orbitals, and bond orders are Wiberg–Mayer indices in similar orbitals.", "spin_orbit_coupling": "Only degenerate radicals' first-order lowering is counted, from their PBE0 orbitals, or for a free atom from the DFT code's built-in PBE atom."}, "check_against_measurements": "This reaction counts as unchecked, as the check had too few cases like it. On 36 measured main-group bond enthalpies (nearly all to H, halogens or alkyls, and none of them to Ga or In), ωB97M-V is off by a mean of 10 kJ/mol (3.1%), and passes the marks that were set beforehand.", "check_of_the_search": "Of 139 random reactions that were searched again, with 2.5 times the effort and other random starts, 0 of 263 species and 2 of 32 saddles came out over 4 kJ/mol lower. The largest fall in a barrier was 41 kJ/mol (13%). The reaction enthalpies moved by a mean of 0.1 kJ/mol (0.04%). That leaves out 1 whose repeat hadn't ended.", "products_less_reactants": {"enthalpy_at_298_K_kJ_per_mol": {"ωB97M-V": 293.4, "PBE0-D3(BJ)": 279.1, "r²SCAN-D4": 259.5, "ωB97M(2)": 307.7, "CCSD(T)": 308.6}, "agreement": "The 5 values agree on its sign. They span 49 kJ/mol, or 17% of ωB97M-V's.", "its_parts_kJ_per_mol": {"ωB97M-V electronic energy": 305.0, "spin–orbit shift": 0.0, "PBE0-D3(BJ) zero-point energy": -12.5, "heating to 298 K": 1.0}, "PBE0-D3(BJ)_entropy_at_298_K_J_per_mol_K": 200, "ωB97M-V_Gibbs_energy_at_1_bar_kJ_per_mol": {"298 K": 234, "500 K": 192, "700 K": 151}, "D3(BJ)_dispersion's_part_of_PBE0's_value_kJ_per_mol": 28.9}, "the_broken_bond_in_PBE0-D3(BJ)": {"ligand": "NiPr2", "distances_Å": {"Ge–N": 1.789}, "bond_order": 0.92, "relaxed_force_constant_N_per_m": 373, "ligand's_intrinsic_charge_e": -0.21, "ligand's_Bader_charge_e": -0.42, "electronic_energy_to_part_the_unrelaxed_fragments_kJ_per_mol": 315, "their_relaxation_afterwards_kJ_per_mol": {"the rest": -2, "the ligand": -23}}, "ceilings_on_the_rate": {"method": "A rough ceiling, as no path was searched: the equilibrium constant, times the rate at which the two products would rejoin if every collision of hard spheres 5 Å across did so, and at most kT/h. A barrier to rejoining, a change of spin or the need to line up makes the real rate lower, perhaps by powers of ten. It's the forward rate alone, in the high-pressure limit, so a small molecule at a reactor's pressure can be far slower, and a surface far faster. The rates aren't checked against measurements, and an error of 10 kJ/mol changes one 8-fold at 300 °C. The methods share their entropies, whose error can be tenfold too, and isn't in the spread.", "200 °C": {"log10_of_the_rate_per_s": {"ωB97M-V": -12.1, "PBE0-D3(BJ)": -10.6, "r²SCAN-D4": -8.4, "ωB97M(2)": -13.7, "CCSD(T)": -13.8}, "spread_across_methods_in_powers_of_ten": 5.4, "in_ωB97M-V": {"set_by": "the products' parting", "ΔH_kJ_per_mol": 292, "log10_of_the_prefactor_of_exp(−ΔH/RT)_per_s": 20.1}}, "300 °C": {"log10_of_the_rate_per_s": {"ωB97M-V": -6.5, "PBE0-D3(BJ)": -5.2, "r²SCAN-D4": -3.4, "ωB97M(2)": -7.8, "CCSD(T)": -7.9}, "spread_across_methods_in_powers_of_ten": 4.5, "in_ωB97M-V": {"set_by": "the products' parting", "ΔH_kJ_per_mol": 290, "log10_of_the_prefactor_of_exp(−ΔH/RT)_per_s": 20.0}}, "400 °C": {"log10_of_the_rate_per_s": {"ωB97M-V": -2.6, "PBE0-D3(BJ)": -1.4, "r²SCAN-D4": 0.1, "ωB97M(2)": -3.7, "CCSD(T)": -3.7}, "spread_across_methods_in_powers_of_ten": 3.8, "in_ωB97M-V": {"set_by": "the products' parting", "ΔH_kJ_per_mol": 289, "log10_of_the_prefactor_of_exp(−ΔH/RT)_per_s": 19.9}}}, "species": [{"species": "GeCl3(NiPr2)", "name": "trichloro(diisopropylamino)germane", "formula": "C6H14Cl3GeN", "spin": "singlet", "starts_relaxed": {"by the learned potential": 32, "by DFT, until clearly higher": 1}, "in_PBE0-D3(BJ)": {"bonds_to_the_centre": [{"ligand": "Cl", "count": 1, "distances_Å": {"Ge–Cl": 2.149}, "bond_order": 0.82, "relaxed_force_constant_N_per_m": 231, "ligand's_intrinsic_charge_e": -0.31}, {"ligand": "Cl", "count": 2, "distances_Å": {"Ge–Cl": 2.133}, "bond_order": 0.87, "relaxed_force_constant_N_per_m": 251, "ligand's_intrinsic_charge_e": -0.29}, {"ligand": "NiPr2", "count": 1, "distances_Å": {"Ge–N": 1.789}, "bond_order": 0.92, "relaxed_force_constant_N_per_m": 373, "ligand's_intrinsic_charge_e": -0.21}], "angles_degrees": {"Cl–Ge–Cl": [105, 106, 107], "Cl–Ge–N": [109, 114, 115]}, "centre's_charge_e": {"intrinsic": 1.09, "Bader": 2.04}, "dipole_moment_D": 3.33, "highest_filled_level_eV": -7.0, "orbital_gap_eV": 5.57, "zero_point_energy_kJ_per_mol": 524.8, "entropy_at_298_K_J_per_mol_K": 526, "strongest_harmonic_infrared_bands_[cm⁻¹,km/mol]": [[420, 70], [436, 73], [1214, 68], [1224, 57], [3134, 59]], "atoms_Å": "Ge 0.000 0.000 0.000; Cl -1.094 -0.060 -1.849; Cl -0.228 1.993 0.724; Cl -1.036 -1.283 1.347; C 1.443 -2.719 -0.963; C 2.263 -1.749 -0.124; C 2.463 -2.250 1.298; N 1.743 -0.376 -0.146; C 2.565 0.648 -0.809; C 3.856 0.884 -0.040; C 2.821 0.349 -2.281; H 0.443 -2.859 -0.546; H 1.339 -2.361 -1.987; H 1.923 -3.699 -0.986; H 3.251 -1.685 -0.587; H 1.509 -2.351 1.818; H 3.085 -1.557 1.864; H 2.949 -3.228 1.293; H 1.994 1.579 -0.758; H 4.492 -0.004 -0.040; H 3.642 1.152 0.994; H 4.425 1.694 -0.500; H 1.882 0.223 -2.822; H 3.373 1.170 -2.740; H 3.416 -0.558 -2.410"}}, {"species": "GeCl3", "name": "germanium trichloride", "formula": "Cl3Ge", "spin": "doublet", "⟨S²⟩_in_ωB97M-V": 0.754, "starts_relaxed": {"by the learned potential": 16, "by DFT, until clearly higher": 3}, "in_PBE0-D3(BJ)": {"bonds_to_the_centre": [{"ligand": "Cl", "count": 3, "distances_Å": {"Ge–Cl": 2.149}, "bond_order": 0.96, "relaxed_force_constant_N_per_m": 230, "ligand's_intrinsic_charge_e": -0.26}], "angles_degrees": {"Cl–Ge–Cl": [109]}, "centre's_charge_e": {"intrinsic": 0.78, "Bader": 1.49}, "centre's_intrinsic_spin_population": 0.59, "dipole_moment_D": 1.15, "highest_filled_level_eV": -7.64, "orbital_gap_eV": 2.95, "zero_point_energy_kJ_per_mol": 9.8, "entropy_at_298_K_J_per_mol_K": 336, "strongest_harmonic_infrared_bands_[cm⁻¹,km/mol]": [[128, 3], [162, 4], [379, 9], [418, 183]], "atoms_Å": "Ge 0.000 0.000 0.000; Cl 1.586 -1.138 -0.899; Cl 0.638 2.044 0.179; Cl -0.378 -0.783 1.965"}}, {"species": "NiPr2", "name": "diisopropylaminyl radical", "formula": "C6H14N", "smiles": "CC(C)[N]C(C)C", "spin": "doublet", "⟨S²⟩_in_ωB97M-V": 0.754}], "run_times": ["search over shapes, conformers and spins, with the learned potential OrbMol-v2, 3 runs (4 to 25 atoms): 15 to 183 s each on 4 vCPUs (AMD EPYC).", "PBE0-D3(BJ) relaxations and vibrations, in the DFT code (25 atoms): 235 s on 16 vCPUs (AMD EPYC).", "single points in four functionals, with PBE0's charges and bond orders, in the DFT code (25 atoms): 132 s on 16 vCPUs (AMD EPYC).", "PBE0-D3(BJ) relaxations and vibrations, in the DFT code (4 atoms): 241 s on 4 vCPUs (AMD EPYC).", "single points in four functionals, with PBE0's charges and bond orders, in the DFT code (4 atoms): 41 s on 4 vCPUs (AMD EPYC).", "PBE0-D3(BJ) relaxations and vibrations, in the DFT code (21 atoms): 71 s on 8 vCPUs (AMD EPYC).", "single points in four functionals, with PBE0's charges and bond orders, in the DFT code (21 atoms): 65 s on 8 vCPUs (AMD EPYC).", "CCSD(T) in a triple-zeta basis, and MP2 in a quadruple-zeta one, in the DFT code (25 atoms): 42 s on one H200.", "CCSD(T) in a triple-zeta basis, and MP2 in a quadruple-zeta one, in the DFT code (4 atoms): 48 s on 8 vCPUs (AMD EPYC).", "CCSD(T) in a triple-zeta basis, and MP2 in a quadruple-zeta one, in the DFT code, in which at least one calculation stopped for want of memory (21 atoms): 104 s on 16 vCPUs (AMD EPYC).", "CCSD(T) in a triple-zeta basis, and MP2 in a quadruple-zeta one, in the DFT code (21 atoms): 586 s on 32 vCPUs (AMD EPYC).", "PBE0-D3(BJ) single points of the two unrelaxed fragments, in the DFT code (21 atoms): 8 s on 8 vCPUs (AMD EPYC)."]}